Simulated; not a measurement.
{"formula": "Pd15AuBi4", "space_group": "P4/mmm", "property": "Mössbauer parameters", "of": {"nucleus": "197Au"}, "method": {"name": "r²SCAN", "program": "dft", "known_error": "Those of linear gold(I) were 11 to 38% too small, and those of square-planar gold(III) up to 1.9 mm/s off, most of all where the measured one is near zero."}, "notes": ["Spin–orbit coupling is left out, which can move the gradients at and beside Au and Bi. In our tests it moved some heavy elements' by next to nothing, and Bi's in Bi₂Se₃ by over half."], "values": {"sites": {"Au": {"isomer_shift_mm_per_s": null, "quadrupole_splitting_mm_per_s": 0.38, "Vzz_1e21_V_per_m2": 3.55, "asymmetry": 0, "Vzz_axis": "along c"}}}, "structure": {"cell": {"a": 4.081, "c": 20.3}, "sites": [["Pd", "1a", 0, 0, 0], ["Pd", "2e", 0, 0.5, 0.5], ["Pd", "2g", 0, 0, 0.2016], ["Pd", "2g", 0, 0, 0.4005], ["Pd", "4i", 0, 0.5, 0.0957], ["Pd", "4i", 0, 0.5, 0.2986], ["Au", "1c", 0.5, 0.5, 0], ["Bi", "2h", 0.5, 0.5, 0.1885], ["Bi", "2h", 0.5, 0.5, 0.3969]], "relaxed_in": "r²SCAN", "starting_structure": "a calculated one from the Alexandria database"}, "ground_state": {"method": "r²SCAN", "program": "dft", "energy_above_hull_meV_per_atom": 5, "magnetic_order": "none"}, "notes_on_the_results": {"notes": ["The parameters are for atoms at rest. Velocities are for the γ ray of 77.3 keV. The splitting has the sign of eQVzz, for the ground level's tabulated quadrupole moment Q of +547 mb (Stone, IAEA, INDC(NDS)-0833, 2021).", "At Au the isomer shift comes out as +1.36 mm/s.", "By Löwdin's projections in the DFT code, Au's d orbitals hold 9.73 electrons, and dxy + dx²−y² − (dxz + dyz)/2 − dz² is 0.00, with z along the axis of Vzz. These counts move charge from anions to cations, so they compare only between sites with like neighbours, and to about 0.03 electron. A positive imbalance makes Vzz more positive, but uneven p orbitals, which aren't counted, often outweigh it.", "The isomer shift is against a source in Pt, from the density at the nucleus by a straight line that is fitted to the measured shifts of 12 sites. It misses those by nearly a fifth of their range, so the shift isn't given as a value."]}, "run_times": {"this_property": ["r²SCAN single point with electric field gradients (20 atoms, 576 k-points): 1.9 min on 4 vCPUs (Intel Xeon).", "r²SCAN single point with electric field gradients on a coarser k-mesh as a check (20 atoms, 288 k-points): 2.0 min on 4 vCPUs (Intel Xeon).", "r²SCAN single point (20 atoms, 676 k-points): 2.0 min on 16 vCPUs (Intel Xeon).", "Together these used 48 vCPU-minutes."]}}